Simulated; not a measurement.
{"formula": "Ca4IrIn", "space_group": "C2/c", "property": "Mössbauer parameters", "of": {"nucleus": "193Ir"}, "method": {"name": "r²SCAN", "program": "dft", "known_error": "These runs use's own PAW data, which differ from the ground state's."}, "notes": ["Spin–orbit coupling is left out, which can move the gradients at and beside Ir and In. In our tests it moved some heavy elements' by next to nothing, and Bi's in Bi₂Se₃ by over half."], "structure": {"cell": {"a": 9.011, "b": 13.688, "c": 6.109, "beta": 110.07}, "sites": [["Ca", "8f", 0.1113, 0.1658, 0.0579], ["Ca", "8f", 0.216, 0.4286, 0.3597], ["Ir", "4e", 0, 0.0012, 0.25], ["In", "4e", 0, 0.633, 0.25]], "relaxed_in": "r²SCAN", "starting_structure": "a calculated one from the Alexandria database"}, "values": {"sites": {"Ir": {"isomer_shift_mm_per_s": 1.69, "quadrupole_splitting_mm_per_s": -6.15, "Vzz_1e21_V_per_m2": -39.9, "asymmetry": 0.07, "Vzz_axis": "along c (towards a neighbouring Ir)"}}}, "ground_state": {"method": "r²SCAN", "program": "dft", "energy_above_hull_meV_per_atom": 0, "magnetic_order": "none"}, "notes_on_the_results": {"notes": ["The parameters are for atoms at rest. Velocities are for the γ ray of 73 keV. The splitting has the sign of eQVzz, for the ground level's tabulated quadrupole moment Q of +751 mb (Stone, IAEA, INDC(NDS)-0833, 2021).", "By Löwdin's projections in the DFT code, Ir's d orbitals hold 8.34 electrons, and dxy + dx²−y² − (dxz + dyz)/2 − dz² is +0.12, with z along the axis of Vzz. These counts move charge from anions to cations, so they compare only between sites with like neighbours, and to about 0.03 electron. A positive imbalance makes Vzz more positive, but uneven p orbitals, which aren't counted, often outweigh it.", "The isomer shift is against Ir metal, from the density at the nucleus by a straight line that is fitted to the measured shifts of 7 sites. So few sites make the known error itself unsure, and five of them are complex ions, which we calculated in salts of our own choice."]}, "run_times": {"this_property": ["r²SCAN single point with electric field gradients (12 atoms, 576 k-points): 2.5 min on 4 vCPUs (Intel Xeon).", "r²SCAN single point with electric field gradients on a coarser k-mesh as a check (12 atoms, 288 k-points): 2.2 min on 4 vCPUs (Intel Xeon).", "r²SCAN single point (12 atoms, 288 k-points): 22 s on 16 vCPUs (AMD EPYC).", "Together these used 25 vCPU-minutes."]}}